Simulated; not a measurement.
{"formula": "Zr2Co2Ga", "space_group": "Immm", "property": "orbital make-up of the electronic states", "method": {"name": "r²SCAN, with Löwdin's projections of the states", "program": "our DFT code", "known_error": "In our tests on 61 crystals, our DFT code and VASP agreed within 0.05 eV on a centre and 1 point on a share nine times in ten, but another choice of orbitals often changes a share by 10 to 60% of itself, and typically moves a centre by 0.1 eV, or by 0.3 for an early metal's d and 0.7 for a metal's p."}, "notes": ["Our DFT code projects the states on free atoms' orbitals, made orthogonal by Löwdin's method, and our own script averages over energy, so counts and shares are approximate.", "A shell's centre is the mean energy of the middle 80% of its filled states, over all its element's atoms, and its marks are the means around their 10% and 90% points. Its count includes its share of the bonds, so a formally empty shell has one too.", "Energies are from the Fermi level, and states are counted down to −12 eV, or −17 for Zr 4d, Ga 4s and Ga 4p. A shell may have gaps between its marks, so its centre is a mean and needn't be a level. Weight in a distant band can pull a mark far out, and the centre too.", "Densities of states are of both spins, and are converged to about 5%, except beside narrow peaks and in dips. Those at the Fermi level are averaged over about 0.1 eV, so beside a steep edge they take in its tail.", "The rest of the states lies in shells that aren't named, such as most elements' outer s, or in no orbital, as between the atoms. Most metals' empty p shells aren't projected on, so their neighbours' counts and shares take in part of that weight.", "The remaining notes are on the crystal's structure and ground state.", "r²SCAN puts the magnetic metals Cr, Fe and Co too low in energy beside many of their compounds, so one that has been made can seem unstable, most of all where that element is among its competing phases.", "r²SCAN can give a metal moments that are too large, or that the real one lacks, and can choose the wrong order."], "caution": "The crystal's structure or ground state is in some doubt; see the notes after the results.", "values": {"filled_shells": {"Zr 4d": {"electrons_per_atom": 3.1, "centre_eV": -2.22, "lower_mark_eV": -4.8, "upper_mark_eV": -0.4}, "Co 3d": {"electrons_per_atom": 7.8, "centre_eV": -2.24, "lower_mark_eV": -3.6, "upper_mark_eV": -0.9}, "Ga 4s": {"electrons_per_atom": 1.2, "centre_eV": -7.23, "lower_mark_eV": -8.4, "upper_mark_eV": -3.1}, "Ga 4p": {"electrons_per_atom": 2.6, "centre_eV": -2.96, "lower_mark_eV": -5.1, "upper_mark_eV": -0.6}}, "states_at_the_fermi_level_per_eV_per_atom": 0.67, "mean_states_per_eV_per_atom_in_ranges_from_the_fermi_level": {"−1.5 to 0 eV": 0.93, "−0.3 to 0 eV": 0.69, "0 to 0.3 eV": 0.71, "0 to 1.5 eV": 0.91}, "shares_at_the_fermi_level_percent": {"Zr 4d": 52, "Co 3d": 30, "Ga 4p": 10, "the rest": 7}, "states_at_the_fermi_level_per_eV_per_atom_of_its_element": {"Zr 4d": 0.87, "Co 3d": 0.5, "Ga 4s": 0.015, "Ga 4p": 0.32}}, "structure": {"cell": {"a": 4.052, "b": 5.136, "c": 7.68}, "sites": [["Zr", "4i", 0, 0, 0.2919], ["Co", "4g", 0, 0.2823, 0], ["Ga", "2b", 0, 0.5, 0.5]], "relaxed_in": "r²SCAN", "starting_structure": "a calculated one from the Alexandria database"}, "ground_state": {"method": "r²SCAN", "program": "our DFT code", "energy_above_hull_meV_per_atom": 52, "magnetic_order": "ferromagnetic"}, "notes_on_the_results": {"notes": ["Within 1.5 eV of the Fermi level the density of states, per eV and atom and averaged over about 0.1 eV, is highest (1.37) at −1.20 eV. Within 1.5 eV of the Fermi level it is lowest (0.62) at −0.35 eV.", "The remaining notes are on the crystal's structure and ground state.", "Learned potentials relaxed some other structures of this formula and put them higher, and DFT didn't calculate them, so one may still be lower."]}, "run_times": {"this_property": ["Our DFT code, r²SCAN single point with density of states (5 atoms, 11×11×11 k-mesh, 21×21×21 k-mesh for the density of states, spin-polarised): 70 s on 16 vCPUs (AMD EPYC)."]}}